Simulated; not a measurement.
{"formula": "YZn3As3", "space_group": "Pnma", "property": "refractive index and optical absorption", "method": {"name": "r²SCAN by independent particles, moved to HSE06's gap, without excitons, local fields, phonons or spin–orbit coupling", "program": "dft", "known_error": "In our tests on 54 crystals with direct gaps over 1.2 eV, it missed the refractive index measured below the gap by 3% on average, while Abbe numbers were about a quarter too high, and absorption near the edge was often only half the measured."}, "notes": ["Coordinates of k are in the reciprocal axes of the conventional cell."], "caution": "Some of these results are doubtful; see the notes after them.", "values": {"refractive_index_at_long_wavelengths": 3.88, "electronic_permittivity": 15.0, "refractive_index_at_589_nm": 4.77, "refractive_index_at_589_nm_by_polarisation": {"along a": 5.25, "along b": 4.33, "along c": 4.69}, "birefringence_at_long_wavelengths": 0.216, "birefringence_at_589_nm": 0.92, "abbe_number": null, "onset_of_direct_absorption_at_1_per_μm_eV": 1.09, "onset_above_band_gap_eV": 0.53, "onset_of_direct_absorption_at_10_per_μm_eV": 1.73, "direct_absorption_at_589_nm_per_μm": 19, "efficiency_of_an_ideal_solar_cell_0.5_μm_thick_by_direct_absorption_percent": 12.7}, "structure": {"cell": {"a": 12.507, "b": 3.996, "c": 11.36}, "sites": [["Y", "4c", 0.1621, 0.25, 0.0598], ["Zn", "4c", 0.0557, 0.25, 0.7659], ["Zn", "4c", 0.2253, 0.25, 0.3413], ["Zn", "4c", 0.4332, 0.25, 0.9588], ["As", "4c", 0.1426, 0.25, 0.5653], ["As", "4c", 0.3566, 0.25, 0.7532], ["As", "4c", 0.4154, 0.25, 0.3917]], "relaxed_in": "r²SCAN", "starting_structure": "a guess, made by putting other elements into another crystal's structure, and relaxing or resizing it with learned potentials"}, "ground_state": {"method": "r²SCAN", "program": "dft", "energy_above_hull_meV_per_atom": 56, "magnetic_order": "none"}, "notes_on_the_results": {"notes": ["Every transition is moved up by 0.24 eV, which makes the least direct gap 0.66 eV, as in HSE06. The band gap in HSE06 is 0.56 eV, and without phonons nothing is absorbed between the two.", "The transition across r²SCAN's least direct gap, at a point near k = (0.33, 0, 0), is forbidden or nearly so: its Kane energy 2|p|²/m is under 0.01 eV. The first transition at that point whose mean Kane energy is 1 eV or more lies 0.81 eV higher.", "Direct absorption that is under 1 per μm, but can still matter in a thick piece, begins at the least direct gap of 0.66 eV.", "Some polarisation reaches 1 per μm at 1.02 eV, and at 1.15 eV all of them do, a spread of 0.13 eV. By axis, it is first reached at 1.02 eV along a, 1.15 eV along b and 1.11 eV along c.", "Up to 8 eV, the mean ε₂, smoothed by 0.1 eV, has a peak of 24 at 3.2 eV.", "Light of 589 nm lies above the direct gap, so the index there is the real part of a complex one, which we haven't tested and which can change fast with the wavelength. The mean index rises by 0.2676 from 656 to 486 nm, for an Abbe number of 14.1, which doesn't count, since the crystal absorbs at or near those wavelengths.", "Sunlight (AM1.5G) offers 64.4 mA/cm² above the band gap of 0.56 eV, of which a film 500 nm thick on a mirror, with no reflection at its front, absorbs 48.1 by direct transitions. With only the radiative loss of a perfect absorber with that gap, a film's efficiency would be 12.7%.", "Spin–orbit coupling, which is left out, narrows the band gap by 0.08 eV, and may move the onsets by as much.", "The onsets share the error of HSE06's gap. In our tests on 27 semiconductors to which it gave under 1 eV, HSE06 missed the measured gap by 0.2 eV on average.", "The remaining notes are on the crystal's structure and ground state.", "The crystal lies 56 meV per atom above another structure of this formula, one built by analogy with a form of NdZn₃As₃, in space group Ama2.", "In r²SCAN, a gap as narrow as this crystal's is often half the real one, or less."]}, "run_times": {"this_property": ["HSE06 single point with band energies (28 atoms, 32 k-points, bands at 2 k-points): 1.7 min on 32 vCPUs (Intel Xeon).", "r²SCAN single point with independent-particle optics (28 atoms, 81 k-points, 313 bands, k·p interpolation between the k-points): 1.9 min on 16 vCPUs (Intel Xeon).", "r²SCAN single point with independent-particle optics (28 atoms, 81 k-points, 1 k-point for the optics, 54 empty bands): 50 s on 16 vCPUs (Intel Xeon).", "Together these used 97 vCPU-minutes."]}}